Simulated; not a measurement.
{"material": "amorphous Al₀.₆Ta₀.₄O₁.₉ on monolayer MoS₂", "family": "amorphous insulators on monolayer channels", "design": {"channel": "MoS2", "host": "Al", "guest": "Ta", "share": 0.4, "nitrogen": 0}, "what": "one periodic stack of amorphous Al₀.₆Ta₀.₄O₁.₉ and monolayer MoS₂, with two interfaces", "formula": "Al24Mo12Ta16H8O80S24", "method": "A stack is periodic, with one perfect trigonal prismatic sheet of 12 formula units between the two faces of a film of the insulator. The film was melted and quenched alone by the learned potential PET-MAD, with every mass set to 25 u, and four hydrogens on each face, which extra anions balance (two H₂O in an oxide). Restraints kept it within 21 Å, the anions apart, and each hydrogen on an anion near its face. That potential, with D3's dispersion, laid the sheet on the film and set the stack's height. Then r²SCAN+rVV10 relaxed its atoms for up to about eight steps at Γ, and r²SCAN at one other k-point lined up the sheet and the film's middle by the potentials at their atoms. The insulator's edges are medians over 6 cells of the glass alone, which PET-MAD quenched and r²SCAN relaxed. They are from PBE0 with 1/ε∞ of exact exchange, in one snapshot of PET-MAD's zero-point and 300 K vibrations. The sheet is cut from the 2H crystal, as r²SCAN+rVV10 relaxes that. Its edges are the free sheet's in HSE06, each moved as spin–orbit coupling moves r²SCAN's. The code is our DFT code, but for the crystal, the spin–orbit shifts and the glass's ε∞, which are VASP's.", "check_against_measurements": {"summary": "This method failed its check, against 20 barriers for holes by photoemission on MoS₂ and WS₂ of one or more layers. A change of insulator was 1.31 eV off (root mean square), where 0.5 was allowed and predicting no change gives 1.28. The values were 1.0 eV off, and the worst, one each of TiO₂ and ZnO, 2.5 eV. Three changes of channel on silica were 0.95 eV off, against 0.57. Six conduction edges by internal photoemission were from 0.4 eV too low to 1.4 eV too high. These figures are from before hydrogen was tethered to the anions in the melt. The channel's gap, which the barrier for electrons subtracts, is unchecked, as are the density, the permittivity and the bonds.", "properties": {}}, "caveats": ["The barriers rest on the dipoles of the film's faces, which the potential and the assumed amount of hydrogen set, and the standard errors leave that out. The potential feels no long-range field, and nothing keeps a film unpolarised. So a stack's barriers are for the film's middle, between faces whose own can differ by 2 eV. An insulator that is grown on a sheet may meet it quite differently, and its screening of the sheet's gap isn't included.", "A stack has a gap if r²SCAN gives it over 0.3 eV at its one k-point. The others are averaged in, and the mean is unsound if they are the majority.", "By our own rule, a cell is partly crystallised if its cations' strongest Bragg peak is over half a perfect crystal's. Glassy ones have 0.15 to 0.4 of it, and some lie between.", "The hybrid's gaps of these glasses can miss those of real films by about 2 eV either way. Silica's is 9.9 eV against a measured 8.9 (Afanas'ev and Stesmans, 2000).", "The quick quench leaves defects in some films, such as molecules of water, or silicon with under four anions."], "against_photoemission": "This very pair wasn't compared. In the check's Al₂O₃ on monolayer MoS₂, the insulator's conduction edge over the channel's valence edge is 0.31 eV above one group's measured value, and the barrier for holes is 0.61 eV below one group's measured value. In the check's Al₂O₃ on multilayer MoS₂, the barrier for holes is within 0.1 eV of the median of 2 series of measurements (whose values span 0.0 eV). In the check's Al₀.₇₁Hf₀.₂₉O₁.₆₅ on multilayer MoS₂, the barrier for holes is 0.25 eV below one group's measured value. This design may miss by another amount.", "this_stack": {"electron_barrier_ev": 2.308, "hole_barrier_ev": 2.091, "r2scan_gap_at_one_k_point_ev": 1.685}, "mean_of_all_stacks": {"electron_barrier_ev": 1.763, "hole_barrier_ev": 2.636, "percent_with_a_gap": 100.0}, "partly_crystallised": false, "strongest_bragg_peak_of_the_cations": 0.257, "closest_pair_across_without_hydrogen": {"atoms": "S–O", "angstrom": 2.86}, "hydrogens_on_no_anion": 0, "quench_ps": 14.1, "structure_from_learned_potential": {"lattice_angstrom": [[11.0, 0.0, 0.0], [-5.5, 9.526, 0.0], [0.0, 0.0, 25.305]], "sites_fractional": [["Mo", 0.1788, 0.6659, 0.0464], ["S", 0.8439, 0.3338, 0.9855], ["S", 0.8438, 0.3323, 0.1082], ["Mo", 0.3427, 0.0003, 0.0458], ["S", 0.0116, 0.6666, 0.9867], ["S", 0.012, 0.6682, 0.1077], ["Mo", 0.1765, 0.1666, 0.0465], ["S", 0.8428, 0.8339, 0.9861], ["S", 0.8445, 0.835, 0.1087], ["Mo", 0.3441, 0.4997, 0.0467], ["S", 0.0104, 0.1665, 0.9848], ["S", 0.011, 0.1673, 0.1082], ["Mo", 0.5111, 0.833, 0.046], ["S", 0.1775, 0.4987, 0.9851], ["S", 0.1772, 0.4986, 0.1079], ["Mo", 0.5091, 0.3321, 0.0474], ["S", 0.1754, 0.0, 0.9848], ["S", 0.1776, 0.001, 0.1079], ["Mo", 0.677, 0.6672, 0.0476], ["S", 0.3439, 0.3333, 0.9854], ["S", 0.3426, 0.3331, 0.1084], ["Mo", 0.8445, 0.0011, 0.0469], ["S", 0.5115, 0.6661, 0.9854], ["S", 0.5097, 0.6674, 0.1083], ["Mo", 0.6759, 0.166, 0.0464], ["S", 0.344, 0.8332, 0.9847], ["S", 0.3458, 0.8351, 0.1066], ["Mo", 0.8435, 0.4991, 0.0474], ["S", 0.5096, 0.1673, 0.9848], ["S", 0.5081, 0.1642, 0.1078], ["Mo", 0.0106, 0.835, 0.0468], ["S", 0.6762, 0.4992, 0.9866], ["S", 0.6772, 0.5001, 0.1091], ["Mo", 0.0105, 0.3322, 0.0466], ["S", 0.678, 0.0004, 0.9849], ["S", 0.6766, 0.9999, 0.1074], ["Al", 0.8056, 0.9778, 0.7365], ["Ta", 0.81, 0.1893, 0.6551], ["Al", 0.7052, 0.6608, 0.5842], ["O", 0.323, 0.5433, 0.3783], ["Ta", 0.2632, 0.2414, 0.6875], ["Al", 0.9784, 0.8387, 0.5018], ["O", 0.9379, 0.1346, 0.2949], ["O", 0.0725, 0.3074, 0.3871], ["O", 0.0818, 0.2392, 0.5203], ["O", 0.4671, 0.6213, 0.2739], ["O", 0.3488, 0.4047, 0.4838], ["O", 0.1378, 0.2799, 0.7202], ["O", 0.7144, 0.1845, 0.4227], ["O", 0.4669, 0.7578, 0.5535], ["O", 0.1556, 0.644, 0.4021], ["O", 0.6831, 0.0737, 0.6], ["Ta", 0.8416, 0.5056, 0.5419], ["O", 0.2006, 0.6324, 0.6476], ["O", 0.6368, 0.3387, 0.5305], ["Al", 0.0939, 0.6516, 0.4685], ["O", 0.1901, 0.412, 0.2871], ["O", 0.698, 0.5644, 0.278], ["O", 0.3842, 0.7439, 0.823], ["Ta", 0.1084, 0.246, 0.3248], ["Ta", 0.8011, 0.8309, 0.3905], ["O", 0.8394, 0.2985, 0.5252], ["O", 0.3441, 0.2042, 0.5405], ["O", 0.1886, 0.1236, 0.3261], ["Al", 0.9675, 0.5612, 0.7743], ["O", 0.6323, 0.5084, 0.7184], ["O", 0.5359, 0.3331, 0.819], ["O", 0.9504, 0.964, 0.754], ["O", 0.4465, 0.8231, 0.6403], ["O", 0.1239, 0.8387, 0.2727], ["Al", 0.6271, 0.6697, 0.297], ["O", 0.8611, 0.6942, 0.5438], ["Al", 0.4935, 0.3733, 0.5177], ["O", 0.0936, 0.4717, 0.4749], ["Ta", 0.0526, 0.378, 0.5445], ["Ta", 0.6566, 0.1913, 0.4899], ["O", 0.2621, 0.9474, 0.3679], ["Al", 0.7604, 0.0111, 0.2868], ["Al", 0.4102, 0.5695, 0.5286], ["Al", 0.6307, 0.0194, 0.3918], ["O", 0.4831, 0.1797, 0.4465], ["Al", 0.4501, 0.8164, 0.4826], ["O", 0.9194, 0.5795, 0.7113], ["O", 0.3921, 0.4102, 0.6577], ["O", 0.0194, 0.1834, 0.8189], ["O", 0.5533, 0.5919, 0.8133], ["O", 0.598, 0.481, 0.4581], ["Al", 0.1233, 0.9365, 0.3262], ["O", 0.2688, 0.734, 0.5031], ["O", 0.0906, 0.8057, 0.4672], ["Al", 0.3226, 0.5823, 0.3092], ["O", 0.479, 0.1755, 0.327], ["O", 0.7636, 0.9738, 0.6675], ["O", 0.736, 0.8364, 0.5624], ["Ta", 0.5723, 0.1429, 0.2744], ["O", 0.0239, 0.5526, 0.5656], ["O", 0.6312, 0.6544, 0.3712], ["O", 0.2186, 0.6879, 0.2117], ["O", 0.098, 0.698, 0.8154], ["O", 0.9518, 0.9182, 0.8705], ["O", 0.8581, 0.1661, 0.7285], ["O", 0.9727, 0.2914, 0.6162], ["Al", 0.5217, 0.5657, 0.6866], ["O", 0.4195, 0.9866, 0.2437], ["Ta", 0.0528, 0.0308, 0.8179], ["O", 0.6237, 0.6976, 0.6416], ["O", 0.6601, 0.8717, 0.7716], ["O", 0.6345, 0.0407, 0.3226], ["O", 0.763, 0.3367, 0.3052], ["O", 0.0165, 0.436, 0.7771], ["O", 0.3134, 0.8271, 0.7333], ["O", 0.6228, 0.2919, 0.2196], ["Ta", 0.2802, 0.7325, 0.5855], ["O", 0.3587, 0.2041, 0.7393], ["Al", 0.2347, 0.038, 0.5779], ["O", 0.5636, 0.0009, 0.5025], ["O", 0.2637, 0.8944, 0.5863], ["O", 0.8975, 0.5402, 0.4736], ["Ta", 0.7643, 0.452, 0.2548], ["O", 0.746, 0.5306, 0.6133], ["Al", 0.6391, 0.4925, 0.7883], ["O", 0.7093, 0.0809, 0.2327], ["Ta", 0.3733, 0.155, 0.8132], ["O", 0.742, 0.309, 0.6682], ["O", 0.742, 0.8486, 0.2974], ["O", 0.5383, 0.5321, 0.5546], ["Al", 0.3389, 0.7154, 0.6928], ["O", 0.4588, 0.8805, 0.4121], ["O", 0.4046, 0.3479, 0.378], ["Al", 0.7677, 0.4858, 0.678], ["O", 0.2472, 0.1744, 0.8539], ["O", 0.3053, 0.7398, 0.313], ["Al", 0.2936, 0.8036, 0.3777], ["O", 0.8111, 0.5448, 0.8075], ["Ta", 0.4767, 0.5137, 0.4208], ["O", 0.1953, 0.9721, 0.7923], ["O", 0.4313, 0.6382, 0.7243], ["O", 0.849, 0.8337, 0.4585], ["O", 0.2092, 0.1306, 0.4359], ["O", 0.4189, 0.0191, 0.8369], ["O", 0.9538, 0.5828, 0.2334], ["Al", 0.5101, 0.7253, 0.7875], ["O", 0.4758, 0.6679, 0.4655], ["Al", 0.1582, 0.4822, 0.4111], ["O", 0.0933, 0.0004, 0.534], ["Ta", 0.6352, 0.8785, 0.609], ["O", 0.2465, 0.5148, 0.5628], ["O", 0.8367, 0.6653, 0.8918], ["Al", 0.273, 0.8286, 0.2611], ["O", 0.2049, 0.0996, 0.6375], ["Al", 0.0145, 0.2845, 0.7668], ["Al", 0.1914, 0.1731, 0.5013], ["Ta", 0.3585, 0.1577, 0.3935], ["O", 0.7604, 0.9734, 0.394], ["Ta", 0.281, 0.8352, 0.8037], ["O", 0.9607, 0.8644, 0.3557], ["H", 0.7206, 0.0775, 0.195], ["H", 0.1143, 0.6253, 0.2113], ["H", 0.2534, 0.7105, 0.1753], ["H", 0.0001, 0.6814, 0.2485], ["H", 0.8284, 0.5931, 0.844], ["H", 0.4954, 0.5379, 0.8426], ["H", 0.8817, 0.7706, 0.8823], ["H", 0.9112, 0.6598, 0.9096]]}, "structure_after_r2scan": {"lattice_angstrom": [[11.0, 0.0, 0.0], [-5.5, 9.526, 0.0], [0.0, 0.0, 25.305]], "sites_fractional": [["Mo", 0.2144, 0.6588, 0.046], ["S", 0.8801, 0.326, 0.9842], ["S", 0.8797, 0.3257, 0.1079], ["Mo", 0.3798, 0.9926, 0.0455], ["S", 0.0483, 0.6591, 0.9849], ["S", 0.0468, 0.6599, 0.1067], ["Mo", 0.2137, 0.1596, 0.046], ["S", 0.8794, 0.8273, 0.9855], ["S", 0.8815, 0.8269, 0.1084], ["Mo", 0.3807, 0.4925, 0.0463], ["S", 0.0468, 0.1593, 0.9842], ["S", 0.048, 0.1603, 0.108], ["Mo", 0.5478, 0.8258, 0.0459], ["S", 0.2141, 0.4921, 0.9842], ["S", 0.2137, 0.4919, 0.1079], ["Mo", 0.5466, 0.3255, 0.0469], ["S", 0.2131, 0.9931, 0.9836], ["S", 0.2139, 0.9928, 0.1076], ["Mo", 0.7143, 0.6597, 0.0468], ["S", 0.3811, 0.3262, 0.9845], ["S", 0.3798, 0.3256, 0.1082], ["Mo", 0.881, 0.9936, 0.0467], ["S", 0.548, 0.659, 0.9845], ["S", 0.547, 0.6595, 0.1081], ["Mo", 0.7131, 0.1594, 0.0458], ["S", 0.3809, 0.8256, 0.984], ["S", 0.3817, 0.8269, 0.1071], ["Mo", 0.8798, 0.4923, 0.0461], ["S", 0.5467, 0.1602, 0.9841], ["S", 0.5455, 0.1572, 0.1075], ["Mo", 0.047, 0.8268, 0.0458], ["S", 0.7123, 0.4919, 0.9852], ["S", 0.7144, 0.4928, 0.1087], ["Mo", 0.0469, 0.326, 0.0461], ["S", 0.7145, 0.9929, 0.9842], ["S", 0.7136, 0.9932, 0.1076], ["Al", 0.7936, 0.9812, 0.7361], ["Ta", 0.7971, 0.1922, 0.6552], ["Al", 0.6929, 0.6641, 0.5847], ["O", 0.3114, 0.5453, 0.379], ["Ta", 0.2509, 0.2427, 0.6882], ["Al", 0.9665, 0.8416, 0.5015], ["O", 0.9286, 0.137, 0.2972], ["O", 0.0639, 0.3083, 0.3889], ["O", 0.0708, 0.2423, 0.5205], ["O", 0.4561, 0.6218, 0.2747], ["O", 0.3373, 0.4065, 0.4841], ["O", 0.1257, 0.2781, 0.723], ["O", 0.7061, 0.1891, 0.4238], ["O", 0.4541, 0.7603, 0.5537], ["O", 0.1433, 0.6453, 0.4024], ["O", 0.6679, 0.0758, 0.6006], ["Ta", 0.8295, 0.509, 0.5428], ["O", 0.1871, 0.633, 0.6481], ["O", 0.6259, 0.3421, 0.5312], ["Al", 0.0812, 0.6529, 0.469], ["O", 0.1792, 0.4135, 0.2881], ["O", 0.691, 0.5698, 0.2768], ["O", 0.3722, 0.7481, 0.8234], ["Ta", 0.1001, 0.2485, 0.3263], ["Ta", 0.7906, 0.8349, 0.3894], ["O", 0.8282, 0.3016, 0.5262], ["O", 0.333, 0.2056, 0.5403], ["O", 0.1811, 0.1261, 0.3264], ["Al", 0.9542, 0.5615, 0.7754], ["O", 0.6212, 0.5126, 0.7197], ["O", 0.5204, 0.3376, 0.8202], ["O", 0.9358, 0.9621, 0.7524], ["O", 0.4328, 0.8219, 0.6406], ["O", 0.1156, 0.842, 0.2721], ["Al", 0.617, 0.6712, 0.2974], ["O", 0.8491, 0.6976, 0.544], ["Al", 0.4818, 0.3754, 0.5181], ["O", 0.0801, 0.4737, 0.4753], ["Ta", 0.0395, 0.3794, 0.5449], ["Ta", 0.6444, 0.1937, 0.4903], ["O", 0.2512, 0.949, 0.3682], ["Al", 0.7507, 0.0155, 0.2887], ["Al", 0.3977, 0.5716, 0.5288], ["Al", 0.6201, 0.0232, 0.393], ["O", 0.472, 0.18, 0.4462], ["Al", 0.4381, 0.8184, 0.4828], ["O", 0.9062, 0.5824, 0.7131], ["O", 0.3796, 0.4128, 0.6591], ["O", 0.9964, 0.1769, 0.8193], ["O", 0.5431, 0.5981, 0.8142], ["O", 0.5846, 0.4789, 0.4579], ["Al", 0.1138, 0.9393, 0.3256], ["O", 0.2566, 0.7347, 0.503], ["O", 0.079, 0.8075, 0.4678], ["Al", 0.3113, 0.5838, 0.3097], ["O", 0.4685, 0.1789, 0.3271], ["O", 0.7525, 0.9773, 0.667], ["O", 0.7229, 0.8384, 0.5625], ["Ta", 0.5623, 0.1467, 0.2744], ["O", 0.0135, 0.5566, 0.5652], ["O", 0.6197, 0.6558, 0.3715], ["O", 0.2128, 0.6903, 0.2118], ["O", 0.086, 0.6987, 0.8165], ["O", 0.9362, 0.9097, 0.8681], ["O", 0.845, 0.168, 0.7286], ["O", 0.9603, 0.2937, 0.6165], ["Al", 0.5095, 0.5683, 0.6877], ["O", 0.4114, 0.9882, 0.2444], ["Ta", 0.0362, 0.028, 0.817], ["O", 0.6098, 0.6992, 0.642], ["O", 0.6457, 0.8757, 0.7701], ["O", 0.626, 0.0471, 0.3239], ["O", 0.7547, 0.3422, 0.3033], ["O", 0.0005, 0.4347, 0.7789], ["O", 0.301, 0.8295, 0.7332], ["O", 0.6092, 0.293, 0.2195], ["Ta", 0.2664, 0.7325, 0.5856], ["O", 0.3494, 0.2064, 0.7391], ["Al", 0.222, 0.0398, 0.5778], ["O", 0.5531, 0.0029, 0.5019], ["O", 0.2507, 0.895, 0.5858], ["O", 0.8842, 0.5427, 0.4742], ["Ta", 0.7545, 0.4556, 0.2525], ["O", 0.7352, 0.5351, 0.6141], ["Al", 0.627, 0.4974, 0.7898], ["O", 0.7009, 0.0828, 0.2336], ["Ta", 0.3593, 0.1587, 0.8136], ["O", 0.7302, 0.3131, 0.6686], ["O", 0.7292, 0.8512, 0.299], ["O", 0.5269, 0.535, 0.5545], ["Al", 0.325, 0.7157, 0.6932], ["O", 0.4474, 0.8821, 0.4122], ["O", 0.3921, 0.35, 0.3781], ["Al", 0.7556, 0.4891, 0.679], ["O", 0.2296, 0.1748, 0.8531], ["O", 0.2947, 0.7415, 0.3136], ["Al", 0.2818, 0.805, 0.3781], ["O", 0.7976, 0.5457, 0.8101], ["Ta", 0.4656, 0.5158, 0.4211], ["O", 0.1816, 0.9735, 0.7913], ["O", 0.418, 0.64, 0.7251], ["O", 0.8367, 0.8331, 0.4575], ["O", 0.1978, 0.1329, 0.436], ["O", 0.4043, 0.0216, 0.837], ["O", 0.9447, 0.5823, 0.2289], ["Al", 0.498, 0.7292, 0.7878], ["O", 0.4641, 0.6696, 0.4659], ["Al", 0.1464, 0.4839, 0.4119], ["O", 0.0809, 0.0035, 0.5338], ["Ta", 0.6225, 0.8808, 0.6093], ["O", 0.2344, 0.5169, 0.563], ["O", 0.8833, 0.6695, 0.8964], ["Al", 0.264, 0.8307, 0.2613], ["O", 0.1933, 0.104, 0.637], ["Al", 0.9998, 0.2836, 0.7678], ["Al", 0.1812, 0.1773, 0.5012], ["Ta", 0.3462, 0.159, 0.3933], ["O", 0.7493, 0.9767, 0.3951], ["Ta", 0.2687, 0.8381, 0.8036], ["O", 0.9513, 0.8691, 0.3551], ["H", 0.7132, 0.0774, 0.1962], ["H", 0.1086, 0.6285, 0.2088], ["H", 0.2583, 0.7073, 0.1774], ["H", 0.9868, 0.6793, 0.2439], ["H", 0.8231, 0.5877, 0.8471], ["H", 0.4831, 0.5441, 0.8432], ["H", 0.9014, 0.7669, 0.8853], ["H", 0.9737, 0.677, 0.8913]]}, "definitions": "The barrier for holes is the channel's valence edge less the insulator's, and that for electrons is the insulator's conduction edge less the channel's. By our own rule, the glass's valence edge passes over one filled level for every 20 anions, which in oxides usually puts it 0.2 to 0.7 eV under the highest, and with nitrogen can put it further. Its conduction edge passes over up to as many empty levels that are spread over fewer than ten atoms.", "run_times": ["r²SCAN and HSE06 on the channel in our DFT code, 2 runs (3 to 12 atoms): 8 to 30 s each on 16 vCPUs (AMD EPYC, Intel Xeon).", "melt, quench and vibrations of the glass with PET-MAD, 6 runs (110 atoms): 2,132 to 2,252 s each on 4 vCPUs (AMD EPYC).", "r²SCAN relaxation of the glass in our DFT code, 6 runs (110 atoms): 205 to 323 s each on 16 vCPUs (AMD EPYC, Intel Xeon).", "levels of the glass in our DFT code, once with HSE06 and twice with dielectric-dependent PBE0, 6 runs (110 atoms): 183 to 778 s each on 16 vCPUs (AMD EPYC, Intel Xeon).", "melt and quench of the film with PET-MAD, 16 runs (128 atoms): 789 to 2,928 s each on 4 vCPUs (AMD EPYC, Intel Xeon).", "relaxation of the sheet on the film with PET-MAD and D3, 16 runs (164 atoms): 311 to 569 s each on 4 vCPUs (AMD EPYC).", "r²SCAN+rVV10 relaxation of the stack in our DFT code, 16 runs (164 atoms): 71 to 203 s each on 16 vCPUs (AMD EPYC, Intel Xeon)."]}